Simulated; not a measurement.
{"formula": "Sb3SeI4Cl3", "space_group": "P3m1", "property": "Mössbauer parameters", "of": {"nucleus": "121Sb"}, "method": {"name": "r²SCAN+rVV10", "program": "dft", "known_error": "In our tests its isomer shifts missed 16 measured ones by 0.5 mm/s on average, and its quadrupole couplings missed 83 measured ones of various elements, three of them Sb's, by 10% in the median."}, "notes": ["The parameters are for atoms at rest. Velocities are for the γ ray of 37.13 keV. The coupling is eQVzz, for the ground level's tabulated quadrupole moment Q of −543 mb (Stone, IAEA, INDC(NDS)-0833, 2021).", "The isomer shift is against InSb, from the density at the nucleus by a straight line that is fitted to the measured shifts of 16 sites. In our tests that line put InSb itself at +0.47 mm/s, and not at zero. How well it ranks similar crystals hasn't been tested.", "Spin–orbit coupling is left out, which can move the gradients at and beside Sb and I. In our tests it moved some heavy elements' by next to nothing, and Bi's in Bi₂Se₃ by over half.", "The remaining notes are on the crystal's structure and ground state.", "The gap of a halide in r²SCAN+rVV10 is typically 25 to 35% too narrow, by our tests.", "With spin–orbit coupling a gap in r²SCAN+rVV10 is usually too narrow, so it needn't be nearer the real one than the gap without."], "values": {"sites": {"Sb": {"isomer_shift_mm_per_s": -8.93, "quadrupole_coupling_mm_per_s": 6.21, "Vzz_1e21_V_per_m2": -14.2, "asymmetry": 0.1, "Vzz_axis": "towards a neighbouring Se"}}}, "structure": {"cell": {"a": 8.276, "c": 6.651}, "sites": [["Sb", "3d", 0.1574, 0.8426, 0], ["Se", "1a", 0, 0, 0.2402], ["I", "1b", "1/3", "2/3", 0.7081], ["I", "3d", 0.5075, 0.4925, 0.2541], ["Cl", "3d", 0.8496, 0.1504, 0.7676]], "relaxed_in": "r²SCAN+rVV10", "starting_structure": "a calculated one from the Open Quantum Materials Database"}, "ground_state": {"method": "r²SCAN+rVV10", "program": "dft", "energy_above_hull_meV_per_atom": 60, "magnetic_order": "none"}, "notes_on_the_results": {"notes": ["By Löwdin's projections, Sb's valence shell holds 1.97 s and 2.27 p electrons, of which the p orbital along the axis of Vzz holds 0.83 electrons, and the two across it 0.72 each on average. These counts move charge from anions to cations, so they compare only between sites with like neighbours, and to about 0.03 electron. In our tests an imbalance of under 0.2 electron followed the gradient poorly. In a few test crystals an s electron was worth about −19 mm/s of shift, and a p electron +1."]}, "run_times": {"this_property": ["r²SCAN+rVV10 single point with electric field gradients (11 atoms, 150 k-points): 72 s on 4 vCPUs (Intel Xeon).", "r²SCAN+rVV10 single point (11 atoms, 150 k-points): 97 s on 4 vCPUs (Intel Xeon).", "Together these used 11 vCPU-minutes."]}}